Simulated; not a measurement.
{"material": "amorphous Al₅₇Si₂₃Y₂₀ oxide", "family": "amorphous high-κ oxides", "design": {"base": "Al", "second": "Y", "second_percent": 20, "third": "Si", "third_percent": 23, "fourth": null, "fourth_percent": 0, "nitrogen": 0}, "nominal_atomic_percent": {"Al": 21.8, "O": 61.76, "Si": 8.8, "Y": 7.65}, "method": "The learned potential PET-MAD-S 1.6 cooled 6 melts of about 102 atoms (starting temperature 3400 to 4100 K) at 75 to 90 K/ps, with its pressure corrected to DFT's, to 45% of their starting temperature, and then to 300 K in a few ps. r²SCAN+rVV10 then relaxed each glass's atoms and volume at 0 K. Springs kept the hot anions from pairing. So fast a quench leaves more disorder than a real glass has, and the composition may really crystallise or unmix. VASP then calculated the cells in r²SCAN+rVV10 at one k-point, without spin. A cell counts as relaxed if no force is over 0.15 eV/Å. A learned potential proposes how the ions follow a strain or a field, and directions in which it slides are pinned. That can leave one cell's modulus a fifth too high. The moduli are Voigt's averages, an upper bound. Neighbours are counted within 1.32 times the cation's usual distance to its three nearest anions, and their means are over the cations. The mean bond length averages each kind of bond's median. The formation energy is from the elements' crystals and molecules, whose runs had their own cutoff and k-meshes, with no correction. The electrons' responses are plain r²SCAN's. The spectrum is of independent electrons on a finer mesh, with the empty bands raised by HSE06's shift. Tauc's line is fitted where α is 30,000 to 200,000 per cm, and no gap is given where it ends well below the cells' lowest transitions. The index is at 633 nm, from ε∞ in a finite field, with that spectrum's dispersion.", "check_against_measurements": {"summary": "Against measurements on dense films and bulk glasses of oxides and oxynitrides, this method's mean error, and its root-mean-square error in a change, were: density 1% low and 5% (45 cases); Young's modulus 18% low and 21% (29 cases); index 1% high and 3% (34 cases); dielectric constant κ 3% low and 37% (76 cases); Tauc gap 13% low and 23% (31 cases, and 1 with no value). Over amorphous materials of all sorts, they were 1% high and 2% for 50 bond lengths, and 1% high and 13% for 53 coordination numbers. No formation energy or thermal conductivity was compared.", "properties": {"density": {"bar": "met", "least_change_taken_as_resolved": "12%"}, "Young's modulus": {"bar": "missed, with an error in a change of 21% (23% among films), against a bar of 11% and 64% for predicting no change", "least_change_taken_as_resolved": "26%"}, "refractive index": {"bar": "missed, with an error in a change of 4.1% among films, against a bar of 3.5% and 19% for predicting no change", "least_change_taken_as_resolved": "7%"}, "dielectric constant κ": {"bar": "missed, with an error in a change of 37% (45% among films), against a bar of 15% and 90% for predicting no change", "least_change_taken_as_resolved": "57%"}, "Tauc gap": {"bar": "missed, with an error in a change of 23%, against a bar of 9% and 39% for predicting no change", "least_change_taken_as_resolved": "26%"}, "mean bond length": {"bar": "missed, with an error in a change of 2.7% among films, against a bar of 2% and 22% for predicting no change", "least_change_taken_as_resolved": "4%"}, "mean coordination number": {"bar": "missed, with an error in a change of 13% (15% among films), against a bar of 10% and 69% for predicting no change", "least_change_taken_as_resolved": "17%"}}}, "density_g_per_cm3": {"mean": 3.426, "standard_error": 0.047, "cells": 6}, "youngs_modulus_gpa": {"mean": 110.515, "standard_error": 4.991, "cells": 6}, "refractive_index": {"mean": 1.692, "standard_error": 0.01, "cells": 4}, "static_dielectric_constant": {"mean": 8.542, "standard_error": 0.405, "cells": 4}, "tauc_gap_ev": {"mean": 5.953, "standard_error": 0.088, "cells": 4}, "mean_coordination": {"mean": 4.722, "standard_error": 0.029, "cells": 6}, "mean_bond_length_angstrom": {"mean": 1.915, "standard_error": 0.005, "cells": 6}, "formation_energy_ev_per_atom": {"mean": -3.279, "standard_error": 0.009, "cells": 6}, "reuss_lower_bound_on_youngs_modulus_gpa": 99.863, "neighbours": {"Al": {"O": {"number": 4.361, "median_distance_angstrom": 1.793}}, "O": {"Al": {"number": 1.534, "median_distance_angstrom": 1.793}, "Si": {"number": 0.571, "median_distance_angstrom": 1.631}, "Y": {"number": 0.817, "median_distance_angstrom": 2.341}}, "Si": {"O": {"number": 4.0, "median_distance_angstrom": 1.631}}, "Y": {"O": {"number": 6.574, "median_distance_angstrom": 2.341}}}, "spectrum": {"note": "Near and below the gap it includes the defect states that so fast a quench leaves.", "photon_energy_ev": [5.0, 5.5, 6.0, 6.5, 7.0, 7.5, 8.0, 8.5, 9.0], "epsilon_2": [0.001, 0.007, 0.032, 0.126, 0.32, 0.627, 1.098, 1.552, 1.934]}, "notes_on_the_results": {"remarks": ["HSE06's highest filled and lowest empty levels at Γ, which may be a defect's, lie 5.60, 5.61, 5.08, 5.59 eV apart in the cells. It puts the six levels on each side of the gap 1.19 eV further apart, on average, than r²SCAN does.", "Tauc's line is fitted to the cells' mean r²SCAN spectrum of independent electrons, raised by that much, where α is 30,000 to 200,000 cm⁻¹. α first reaches 10,000 cm⁻¹ at 6.25 eV and 100,000 cm⁻¹ at 7.40 eV.", "The cells' own indices are 1.715, 1.694, 1.668, 1.691, and those cells' mean density is 3.389 g/cm³."]}, "run_times": ["melt and quench on the learned potential PET-MAD-S 1.6 (with VASP's single points, to correct its pressure), 6 runs (102 atoms): 3,258 to 7,300 s each on 4 vCPUs (AMD EPYC, Intel Xeon).", "r²SCAN+rVV10 relaxation in VASP, 6 runs (102 atoms): 217 to 448 s each on 16 vCPUs (AMD EPYC, Intel Xeon).", "r²SCAN response to a field in VASP, 4 runs (102 atoms): 599 to 2,600 s each on 16 vCPUs (AMD EPYC, Intel Xeon).", "r²SCAN+rVV10 force constants in VASP, 4 runs (102 atoms): 363 to 792 s each on 16 vCPUs (AMD EPYC, Intel Xeon).", "r²SCAN+rVV10 elastic constants in VASP, 6 runs (102 atoms): 935 to 3,089 s each on 16 vCPUs (AMD EPYC, Intel Xeon).", "HSE06 levels in VASP, 4 runs (102 atoms): 188 to 317 s each on 16 vCPUs (AMD EPYC).", "r²SCAN optical spectrum in VASP, 4 runs (102 atoms): 356 to 811 s each on 16 vCPUs (AMD EPYC, Intel Xeon).", "r²SCAN response to a field in VASP (again, by damped steps, as the Born charges had missed their sum rule) (102 atoms): 2,146 s on 16 vCPUs (AMD EPYC)."]}